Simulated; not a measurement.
{"series": "added HX (3.0 per nm², or 3/16 for each (1×1) cell of the unreconstructed face), on diamond(100)-(2×1), with one H on each dimer atom", "what_changes": "the halogen X", "about": "These values are gathered from the members' own records, and the series may have further members that aren't given here. A pair of members is compared in the methods that have both. The methods disagree on it if two put it in opposite orders, each by more than any stated margin, and it's otherwise too close to tell if one is within that margin. Signs are counted likewise. A percentage is null where the mean size is within the margin. Agreement between methods doesn't show that they're right.", "quantities": [{"quantity": "the mean energy of HX(g) → HX(surface, split or whole), in eV", "methods_and_checks": ["r²SCAN+rVV10, on the lowest structures that a search on learned potentials and DFT's relaxations found. A mean or a change counts from the starting surface. RPBE, rev-vdW-DF2 and HSE06 are single points on the r²SCAN+rVV10 structures and lattice, and of those only rev-vdW-DF2 has dispersion. The cell keeps the untreated lattice, so a modified layer can be strained. Energies have no zero-point, thermal or spin–orbit terms, and none is a barrier. Against measurements, r²SCAN+rVV10 overbound atoms on metals by a mean 12% of their bonds (28% for halogens), where RPBE erred by 5%, and its shifts of levels were off by 38%. Both missed our marks. No binding energy was checked on a semiconductor."], "members": [{"member": "F", "note": "Back bonds broken in the cell: 1. Added atoms that lie beneath a neighbour, other than H on N, O or a halogen: 0. Still whole: 2 of the 3 HF. A whole HF that only dispersion holds didn't count, and would probably be lower.", "r²SCAN+rVV10": 0.03, "RPBE": 0.44, "rev-vdW-DF2": 0.11, "HSE06": 0.23}, {"member": "Cl", "note": "Back bonds broken in the cell: 1. Added atoms that lie beneath a neighbour, other than H on N, O or a halogen: 0. Still whole: 2 of the 3 HCl. A whole HCl that only dispersion holds didn't count, and would probably be lower.", "r²SCAN+rVV10": 0.11, "RPBE": 0.59, "rev-vdW-DF2": 0.17, "HSE06": 0.36}], "agreement": {"margin": 0.03, "all methods": {"on_each_member's_sign": {"agree": 1, "disagree": 0, "too_close_to_tell": 1}, "on_each_pair's_order": {"agree": 1, "disagree": 0}}, "RPBE against r²SCAN+rVV10": {"on_each_member's_sign": {"agree": 1, "disagree": 0, "too_close_to_tell": 1}, "on_each_pair's_order": {"agree": 1, "disagree": 0}, "mean_difference": 0.445, "mean_absolute_difference_as_percent_of_the_mean_size": 635.7, "mean_absolute_difference_in_changes_between_members_as_percent_of_their_mean_size": 87.5}, "rev-vdW-DF2 against r²SCAN+rVV10": {"on_each_member's_sign": {"agree": 1, "disagree": 0, "too_close_to_tell": 1}, "on_each_pair's_order": {"agree": 1, "disagree": 0}, "mean_difference": 0.07, "mean_absolute_difference_as_percent_of_the_mean_size": 100.0, "mean_absolute_difference_in_changes_between_members_as_percent_of_their_mean_size": 25.0}, "HSE06 against r²SCAN+rVV10": {"on_each_member's_sign": {"agree": 1, "disagree": 0, "too_close_to_tell": 1}, "on_each_pair's_order": {"agree": 1, "disagree": 0}, "mean_difference": 0.225, "mean_absolute_difference_as_percent_of_the_mean_size": 321.4, "mean_absolute_difference_in_changes_between_members_as_percent_of_their_mean_size": 62.5}}}, {"quantity": "the rise of the vacuum level over the slab's inside, in eV", "methods_and_checks": ["r²SCAN+rVV10, on the lowest structures that a search on learned potentials and DFT's relaxations found. A mean or a change counts from the starting surface. RPBE, rev-vdW-DF2 and HSE06 are single points on the r²SCAN+rVV10 structures and lattice, and of those only rev-vdW-DF2 has dispersion. The cell keeps the untreated lattice, so a modified layer can be strained. Energies have no zero-point, thermal or spin–orbit terms, and none is a barrier. Against measurements, r²SCAN+rVV10 overbound atoms on metals by a mean 12% of their bonds (28% for halogens), where RPBE erred by 5%, and its shifts of levels were off by 38%. Both missed our marks. No binding energy was checked on a semiconductor. A rebuilt layer's shift of levels depends on the structure that its search ended in, which all the methods share. In 76 such layers a second search moved it by a mean 22% (0.24 eV) in r²SCAN+rVV10, and by up to 2 eV, with a change of sign. It moved 78 plain overlayers' shifts by a mean 4%, and seven of those by 0.05 to 0.5 eV."], "members": [{"member": "F", "RPBE": 0.75, "rev-vdW-DF2": 0.75, "HSE06": 0.79}, {"member": "Cl", "RPBE": 0.72, "rev-vdW-DF2": 0.69, "HSE06": 0.74}]}, {"quantity": "the energy to take off CH₂(g), in eV", "methods_and_checks": ["r²SCAN+rVV10. Each value is one local removal from the lowest structure that a search found, with ligands from within 5 Å. What stays behind was only relaxed, so a value is an upper bound, and can jump by several eV between members with the atom that was within reach and how well its hole heals. All the methods share those structures, so their agreement doesn't make such a jump a trend in etching. None has been checked against a measurement. RPBE, rev-vdW-DF2 and HSE06 are single points on the r²SCAN+rVV10 structures and lattice, and of those only rev-vdW-DF2 has dispersion. The cell keeps the untreated lattice, so a modified layer can be strained. Energies have no zero-point, thermal or spin–orbit terms, and none is a barrier."], "members": [{"member": "F", "note": "Bonds cut: 2 C–C. It had 2 of its 2 ligands already.", "RPBE": 5.03, "rev-vdW-DF2": 5.98, "HSE06": 6.17}, {"member": "Cl", "note": "Bonds cut: 2 C–C. It had 2 of its 2 ligands already.", "RPBE": 5.01, "rev-vdW-DF2": 5.97, "HSE06": 6.15}]}]}